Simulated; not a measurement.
{"property": "XPS core-level shifts at a defect", "host": "β-Si₃N₄", "formula": "Si3N4", "space_group": "P6_3/m", "defect": "Hf on a site of Si next to a vacancy of N", "symbol": "Hf_Si–v_N(+3)", "charge": 3, "series": ["Core-level shifts of Hf in β-Si₃N₄", "Core-level shifts of the host's atoms around a guest on a site of Si next to a vacancy of N in β-Si₃N₄"], "method": "Every value is calculated by DFT, and not measured, in the plane-wave PAW program VASP 6.6.1. The cell has 168 sites, on a lattice from r²SCAN in our DFT code, with one mean-value k-point, a cutoff of 410 eV and the PAW files Hf_sv_GW, N and Si_GW. The start is the lowest state of this charge in an earlier search of many sites, shapes and spins, in r²SCAN and HSE06. Its relaxation is in the meta-GGA r²SCAN, as a closed shell. That state's bonds, charges and core levels are used to choose at most three atoms, within 5.5 Å of the defect. On that structure, r²SCAN, the screened hybrid HSE06 and the GGA PBEsol give each one's binding energy as the difference of two total energies (ΔSCF), without and with a whole core hole. Its electron leaves the cell, the valence electrons relax, and the atoms and the other core electrons are held. The hole has no spin, and there is no spin–orbit coupling. Such an energy holds a constant of the PAW file, so only its shift is given, from a reference in the same supercell. Our own code aligns each cell with the perfect one by its far atoms' core levels, and takes out the potential of a charged defect's images, as Kumagai and Oba's point charges (Phys. Rev. B 89, 195205) in the crystal's calculated static permittivity. Bader charges are from critic2, with the smooth valence density summed in the whole density's basins, so they can differ from all-electron ones. The warm-ups start from neutral atoms' density, which in a charged cell draws a harmless warning from VASP's mixer (BRMIX).", "definitions": "A positive shift is to a higher binding energy. It's that between two peaks of one sample, with one Fermi level, in the limit of few defects. A defect that moves the Fermi level also moves all the peaks together, which isn't counted. A charged defect's own potential is counted, with no screening by free carriers or by a nearby defect of the other sign. The initial-state part is from the Kohn–Sham core level in the ground state, and the screening part is the rest, which is negative where the electrons screen the hole better than at the reference. The final state is the one that an SCF with a closed shell reached, and there are no satellites, widths or intensities. Few atoms lie beside a dilute defect, so a shift doesn't show that its peak could be seen. A small v is a vacancy.", "lab_check": "This method missed its lab check, whose mark was a mean miss of 25%. On 36 shifts of a host's atom with one or two known bonds changed, r²SCAN's mean miss was 0.63 eV, or 56% of the measured shifts' mean size (59% in HSE06 and 52% in PBEsol). Of the 34 that were measured at 0.3 eV or more, it gave 33 the right sign and 1 almost no shift, but it gave the smaller shift of Si–H in silicon the wrong sign. All are lines of O, C, Si, Ge or As, so no metal's line was checked, and none was measured at a lone defect in a bulk crystal. They are of the same bond at a surface, at an interface or in a film, where its strain, screening and charge differ. Our shift was too large in 13 of the 14 where our defect was charged (mostly O–H), and too small in 15 of the 22 where it was neutral. On 6 shifts between two forms of a guest, mostly in heavily doped or implanted samples, r²SCAN's mean miss was 2.55 eV (89%), with every sign right. Most of that miss is from two shifts in SiO₂ between forms of opposite charge, which it made about 2.5 times too large.", "known_error": "In our tests in r²SCAN, a cell about twice as large moved 35 shifts at 16 charged defects by a mean 0.02 eV (1.5% of their mean size) and at most 0.08, and 12 shifts at 6 neutral ones by a mean 0.04 eV (6%) and at most 0.15, at a deep defect in silicon. A cutoff of 600 eV with harder PAW files for the light elements moved 20 shifts by a mean 0.01 eV (0.7%). Like atoms' core levels in the perfect cells differ by up to 0.04 eV, and mostly by under 0.01, so a shift of under 0.1 eV means little. Searching 61 defects again, with three times the random moves, found a lower state at 7 of their 183 stable charges (4%).", "notes": ["Any electrons in the empty site are counted in its neighbours' Bader charges, and can be shared out unevenly among like atoms, so only their sum is reliable.", "In our tests on a few gas molecules, this PAW file for Hf, with its frozen core, made Hf 4f shifts from the HfO₂ molecule's line about 0.3 eV (19%) larger than all-electron ΔSCF's in PySCF.", "In our tests on a few gas molecules, the frozen core of this PAW file for Si made Si 2p shifts about 10% larger than all-electron ΔSCF's in PySCF with bonds to F or Cl, and about 20% with bonds to O."], "lines": [{"line": "Hf 4f", "atom": "Hf1", "which": "the defect's own Hf", "neighbours_in_r²SCAN": "6 N at 1.98 to 2.94 Å", "Bader_charge_in_r²SCAN_e": 2.31, "against": "the line of Hf_Si(0) in the same crystal", "shift_eV": {"r²SCAN": 2.87, "HSE06": 2.98, "PBEsol": 2.76}, "agreement_between_methods": "The three methods agree on the sign. They span 0.22 eV, or 8% of their mean size.", "parts_in_r²SCAN_eV": {"initial_state": 3.05, "screening": -0.18}, "alignment_and_images_included_in_r²SCAN_eV": 1.2, "reference_sites_in_r²SCAN": [{"neighbours": "5 N at 1.98 to 2.85 Å", "Bader_charge_e": 2.3}]}, {"line": "N 1s", "atom": "N2", "which": "the N whose bonds the defect changes most, or one of several such, which is on or near a site of its own, 2.0 Å from the nearest part of the defect", "neighbours_in_r²SCAN": "2 Si at 1.72 to 1.73 Å and 1 Hf at 1.98 Å", "Bader_charge_in_r²SCAN_e": -2.04, "against": "the line of N on the same kind of site in the perfect crystal", "shift_eV": {"r²SCAN": 0.79, "HSE06": 0.82, "PBEsol": 0.83}, "shift_from_the_mean_line_of_all_its_sites_eV": {"r²SCAN": 0.89, "HSE06": 0.92, "PBEsol": 0.92}, "agreement_between_methods": "The three methods agree on the sign. They span 0.04 eV, or 5% of their mean size.", "parts_in_r²SCAN_eV": {"initial_state": 1.12, "screening": -0.33}, "alignment_and_images_included_in_r²SCAN_eV": 1.24, "reference_sites_in_r²SCAN": [{"is_this_atom's": true, "share": 0.75, "neighbours": "3 Si at 1.73 to 1.74 Å", "Bader_charge_e": -2.31, "shift_from_the_mean_eV": 0.1}, {"share": 0.25, "neighbours": "3 Si at 1.73 Å", "Bader_charge_e": -2.31, "shift_from_the_mean_eV": -0.3}]}, {"line": "Si 2p", "atom": "Si7", "which": "the Si whose bonds the defect changes most, or one of several such, which is on or near a site of its own, 2.7 Å from the nearest part of the defect", "neighbours_in_r²SCAN": "3 N at 1.67 to 1.70 Å", "Bader_charge_in_r²SCAN_e": 2.92, "against": "the line of Si in the perfect crystal", "note": "With the hole the lowest empty level lies only 0.18 eV in PBEsol above the highest filled one, at this k-point. So some charge may have fallen towards that hole, or another final state may lie close by, and this shift is less sure.", "shift_eV": {"r²SCAN": 2.18, "HSE06": 2.37, "PBEsol": 2.09}, "agreement_between_methods": "The three methods agree on the sign. They span 0.28 eV, or 13% of their mean size.", "parts_in_r²SCAN_eV": {"initial_state": 2.46, "screening": -0.28}, "alignment_and_images_included_in_r²SCAN_eV": 1.21, "reference_sites_in_r²SCAN": [{"neighbours": "4 N at 1.73 to 1.74 Å", "Bader_charge_e": 3.08}]}], "structure_in_r²SCAN": {"shape": "One Hf lies 0.46 Å from a 4-fold site of Si, with 6 N at 1.98 to 2.94 Å. A 3-fold site of N is empty, 1.28 Å from the Hf. The empty site of N is of kind 2 of 2, which has 3 Si at 1.73 Å in the perfect crystal.", "largest_force_eV_per_Å": 0.02, "triplet_above_the_closed_shell_at_this_structure_and_k_point_eV": 2.63, "nearest_and_most_shifted_atoms": {"columns": "atom, x, y and z (Å from the defect's middle), Bader charge (e), and initial-state shift (eV; Hf 4f, N 1s and Si 2p) from its own site in the perfect crystal, or for one of the defect's own atoms from its reference", "rows": ["Hf1 -0.121 -0.627 0.001 +2.31 +3.05", "N2 -0.975 -1.576 -1.513 -2.04 +1.12", "N3 -0.975 -1.578 1.514 -2.04 +1.11", "N4 1.569 -1.719 -0.001 -2.07 +1.12", "N5 0.120 0.611 2.655 -2.30 +2.10", "N6 0.122 0.611 -2.658 -2.30 +2.10", "Si7 -2.008 2.271 0.000 +2.92 +2.46", "Si8 2.609 1.683 -0.002 +2.92 +2.31", "N9 -2.657 0.697 0.000 -2.28 +2.74", "N10 1.659 3.066 -0.002 -2.28 +2.24", "N11 2.638 0.894 1.474 -2.31 +1.90", "N12 2.639 0.893 -1.478 -2.30 +1.91", "N13 -1.357 2.681 -1.483 -2.30 +1.90", "N14 -1.357 2.681 1.483 -2.30 +1.90", "Si15 -0.095 -1.130 2.923 +3.08 +1.23", "Si16 -0.095 -1.130 -2.924 +3.08 +1.24", "N17 -2.357 4.619 -0.001 -2.28 +2.22", "N18 4.832 0.763 0.000 -2.28 +2.09"]}, "references": {"Hf_Si(0)": "One Hf lies on a 4-fold site of Si, with 5 N at 1.98 to 2.85 Å."}, "primitive_cell_Å": ["0.0000 0.0000 -2.9061", "3.8027 -6.5865 0.0000", "-7.6055 0.0000 0.0000"], "supercell_matrix": [[0, 2, 1], [0, 1, -1], [-4, -1, 0]], "nearest_image_Å": 13.2}, "run_times": ["r²SCAN relaxation in VASP, with core levels and a triplet's single point, 2 runs (167 to 168 atoms): 580 to 1,416 s each on 16 vCPUs (AMD EPYC).", "r²SCAN relaxation of the perfect cell in VASP, with core levels and Bader charges (168 atoms): 447 s on 16 vCPUs (AMD EPYC).", "r²SCAN single point in VASP, and its Bader charges in critic2, 3 runs (167 to 168 atoms): 260 to 266 s each on 16 vCPUs (AMD EPYC).", "r²SCAN single points without a core hole and with each, in VASP, from a semilocal warm-up, 4 runs (167 to 168 atoms): 382 to 1,310 s each on 16 vCPUs (AMD EPYC).", "HSE06 single point without a core hole, in VASP, from a semilocal warm-up, 3 runs (167 to 168 atoms): 684 to 1,294 s each on 16 vCPUs (AMD EPYC, Intel Xeon).", "HSE06 single point with a core hole, in VASP, from a semilocal warm-up, 7 runs (167 to 168 atoms): 638 to 945 s each on 16 vCPUs (AMD EPYC, Intel Xeon).", "PBEsol single points without a core hole and with each, in VASP, from a semilocal warm-up, 4 runs (167 to 168 atoms): 148 to 753 s each on 16 vCPUs (AMD EPYC, Intel Xeon).", "PBEsol single point without a core hole, in VASP, from a semilocal warm-up (168 atoms): 168 s on 16 vCPUs (AMD EPYC)."]}